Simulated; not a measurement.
{"formula": "Cs3ScF6", "space_group": "P4/mnc", "property": "spin–orbit splittings at the band edges", "method": {"name": "r²SCAN with spin–orbit coupling", "program": "dft", "known_error": "In our tests on 11 semiconductors with no atom heavier than tellurium, r²SCAN's split-off energies were typically 5% under the measured ones (in Carrier and Wei, arXiv:cond-mat/0403409), while its gaps are usually too narrow, and its spin splittings have had only one test against measurement (Sakano et al., arXiv:1205.3005)."}, "notes": ["The bands, and so the gap, were made self-consistent with spin–orbit coupling, with no atom moved.", "The crystal has an inversion, which with time reversal keeps every level twofold, so no band's spins are split.", "Coordinates of k are in the reciprocal axes of the conventional cell.", "The remaining notes are on the crystal's structure and ground state.", "The gap of a halide in r²SCAN is typically 25 to 35% too narrow, by our tests."], "structure": {"cell": {"a": 6.682, "c": 9.826}, "sites": [["Cs", "2a", 0, 0, 0], ["Cs", "4d", 0, 0.5, 0.25], ["Sc", "2b", 0, 0, 0.5], ["F", "4e", 0, 0, 0.2931], ["F", "8h", 0.2295, 0.3648, 0]], "relaxed_in": "r²SCAN", "starting_structure": "a calculated one from the Materials Project"}, "values": {"r²SCAN_gap_without_the_coupling_eV": 7.23, "r²SCAN_gap_with_the_coupling_eV": 7.22, "valence_top_at": "near k = (0.42, 0, 0)", "conduction_bottom_at": "Γ", "valence_spin_splitting_meV": 0, "valence_spin_splitting_coefficient_α_eV_Å": 0, "conduction_spin_splitting_meV": 0, "conduction_spin_splitting_coefficient_α_eV_Å": 0}, "ground_state": {"method": "r²SCAN", "program": "dft", "energy_above_hull_meV_per_atom": 0, "magnetic_order": "none"}, "notes_on_the_results": {"notes": ["Without the coupling, neither edge is a threefold level that lies clear of the other bands, so no split-off energy is given."]}, "run_times": {"this_property": ["r²SCAN+SOC single point with band energies (20 atoms, 36 k-points, with a search for the band edges over many further k-points): 17 s on 16 vCPUs (Intel Xeon)."]}}